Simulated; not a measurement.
{"formula": "Ru2ZrGa", "space_group": "Fm-3m", "property": "Mössbauer parameters", "of": {"nucleus": "99Ru"}, "method": {"name": "r²SCAN", "program": "dft", "known_error": "In our tests its isomer shifts missed 11 measured ones by 0.06 mm/s on average, of a range of 1.9."}, "notes": ["The parameters are for atoms at rest. Velocities are for the γ ray of 89.4 keV.", "The isomer shift is against Ru metal, from the density at the nucleus by a straight line that is fitted to the measured shifts of 11 sites. Four of those are complex ions, which we calculated in salts of our own choice."], "values": {"sites": {"Ru": {"isomer_shift_mm_per_s": -0.44, "quadrupole_coupling_mm_per_s": 0}}}, "structure": {"cell": {"a": 6.26}, "sites": [["Ru", "8c", 0.25, 0.25, 0.25], ["Zr", "4a", 0, 0, 0], ["Ga", "4b", 0.5, 0.5, 0.5]], "relaxed_in": "r²SCAN", "starting_structure": "a calculated one from the Materials Project"}, "ground_state": {"method": "r²SCAN", "program": "dft", "energy_above_hull_meV_per_atom": 5, "magnetic_order": "none"}, "notes_on_the_results": {"notes": ["By Löwdin's projections, Ru's d orbitals hold 7.47 electrons. These counts move charge from anions to cations, so they compare only between sites with like neighbours, and to about 0.03 electron."]}, "run_times": {"this_property": ["r²SCAN single point with electric field gradients, 2 runs (4 atoms): 11 s (19×19×19 k-mesh) and 22 s (25×25×25 k-mesh) on 4 vCPUs (AMD EPYC).", "r²SCAN single point (4 atoms, 15×15×15 k-mesh): 10 s on 4 vCPUs (AMD EPYC).", "Together these used 2.9 vCPU-minutes."]}}